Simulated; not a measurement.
{"formula": "La4N2Se3", "space_group": "C2/c", "property": "point defect", "of": {"defect": "Se on N's site"}, "method": {"name": "DD-RSH-CAM supercell at one k-point, with the atoms held where r²SCAN+rVV10 left them after a search in PBEsol, and corrected for its size", "program": "VASP 6.6.1, with our DFT code for the band gap and the permittivities, and pydefect 0.10.1 for the correction"}, "notes": ["Charges from +1 to −1 were calculated, in a supercell of 54 atoms whose images lie 10.3 Å apart. There, at one mean-value k-point, away from Γ, VASP relaxed ten defect structures with PBEsol, and then, with r²SCAN+rVV10, the best at each charge that the defect held. A relaxation stops, often at its first step in the second functional, once it is predicted to gain under 4 meV more in the first or 8 meV in the second, and that gain is counted. One that runs out of steps may have up to 50 meV left. The size correction (after Kumagai and Oba) uses a static permittivity of 15 to 23 by axis.", "Only the nearest neighbours are listed, so longer bonds may be left out.", "A shallow level's depth isn't the hybrid's own, since the model takes its mass and permittivity from the study in r²SCAN.", "The remaining notes are on the crystal's structure and ground state.", "The gap in r²SCAN+rVV10 is typically 20 to 30% too narrow, by our tests."], "caution": "Some of these results are doubtful; see the notes after them.", "structure": {"cell": {"a": 13.347, "b": 10.342, "c": 6.57, "beta": 89.96}, "sites": [["La", "8f", 0.1255, 0.1816, 0.0295], ["La", "8f", 0.1647, 0.422, 0.5741], ["N", "8f", 0.2058, 0.3745, 0.9164], ["Se", "4e", 0, 0.4031, 0.25], ["Se", "8f", 0.1162, 0.1308, 0.5356]], "relaxed_in": "r²SCAN+rVV10", "starting_structure": "a calculated one from the Materials Project"}, "values": {"host_band_gap_eV": 2.6, "stable_charges": [1, 0], "transition_levels": [{"charges": "+1/0", "above_valence_band_eV": 2.56, "below_conduction_band_eV": 0.04, "kind": "shallow donor"}]}, "ground_state": {"method": "r²SCAN+rVV10", "program": "our DFT code", "energy_above_hull_meV_per_atom": 0, "magnetic_order": "none"}, "notes_on_the_results": {"notes": ["VASP then ran DD-RSH-CAM on two of the defect's structures and on the perfect cell, with the atoms held. Those are the states that were stable in r²SCAN or might become so, and the hybrid hasn't tested any other charge. The valence-band top is the perfect cell's highest level, moved by r²SCAN's step from its k-point to the true top, and the gap of 2.6 eV is DD-RSH-CAM's by our DFT code. DD-RSH-CAM's share of exact exchange falls from 100% at short range to 15% at long range, which is the inverse of the crystal's electronic permittivity, and is half way between at 0.4 Å.", "As the Fermi level rises through the gap, the defect's charge goes from +1 to 0. (+1/0) is shallow: no deeper state of its electron was found, and a hydrogen-like model with a calculated band mass of 0.98 free-electron masses binds it by roughly 0.037 eV. No negative state was found to be stable in the gap.", "Counting from the valence-band top, the study from r²SCAN+rVV10's energies, in HSE06's gap of 2.4 eV, has (+1/0) shallow, about 0.037 eV from the conduction-band bottom by a hydrogen-like model.", "At a charge of +1, it has 4 La at 2.75 to 2.78 Å and 1 N at 3.14 Å, where N had 4 La at 2.35 to 2.41 Å and 1 N at 3.04 Å.", "In DD-RSH-CAM some of the charge is in a band at a charge of 0, so that state is left out.", "Much of the conduction-band bottom lies on La, whose 4f levels r²SCAN+rVV10 misplaces, so the defect's levels are less sure than usual. At a charge of −1 the extra electrons spread widely from each of the search's usual starting structures that settled in PBEsol, whose conduction band lies too low. So four distorted starting structures were relaxed again at a k-point where that band lies 0.14 eV higher. None gave a settled structure with those electrons localised in the gap. A DX centre isn't ruled out.", "These further numbers aren't settled. A state at a charge of 0 isn't counted, since some of the charge is in a band. If it is counted, then by DD-RSH-CAM's own states, at +1 and 0, (+1/0) lies 0.02 eV inside the conduction band. The energy of so spread an electron depends on the cell. At its one k-point, the perfect crystal's lowest empty level lies 0.43 eV above the conduction-band bottom, and the electron gains up to 0.24 eV by exchange with itself.", "Another form of this crystal is 2 meV per atom lower, so this one may be unstable to a distortion that this supercell can't hold."], "on_the_method": {"known_error": "This sort of defect wasn't checked systematically, but donors' levels deeper than 0.1 eV were 0.4 eV from measured ones on average, and anion vacancies' 0.2 eV."}}, "run_times": {"this_property": ["Our DFT code, r²SCAN DFPT permittivity and Born charges with their ground state (18 atoms, 32 k-points, further k-points of its own for the field's response): 44 s on 16 vCPUs (AMD EPYC).", "Our DFT code, RPA@r²SCAN dielectric matrix at one q-point with its ground state (18 atoms, 2 k-points, 1,892 empty bands, 150 eV screening cutoff): 58 s on 16 vCPUs (AMD EPYC).", "Our DFT code, DD-RSH-CAM single point (18 atoms, 36 k-points): 3.5 min on 32 vCPUs (AMD EPYC).", "Our DFT code, DD-RSH-CAM's screened stand-in single point with band energies (18 atoms, 36 k-points, bands at 5 k-points): 4.2 min on 32 vCPUs (AMD EPYC).", "Our DFT code, r²SCAN single point (18 atoms, 24 k-points): 17 s on 4 vCPUs (AMD EPYC).", "Our DFT code, r²SCAN single point (18 atoms, 90 k-points): 15 s on 16 vCPUs (AMD EPYC).", "Our DFT code, r²SCAN single point with band energies, 3 runs (18 atoms, 24 k-points): from 12 s (bands at 63 k-points) to 19 s (bands at 66 k-points) on 16 vCPUs, summing to 46 s.", "Our DFT code, r²SCAN single point with band energies (18 atoms, 24 k-points, bands at 15 k-points): 21 s on 4 vCPUs (AMD EPYC).", "Our DFT code, HSE06 single point with band energies (18 atoms, 36 k-points, bands at 5 k-points): 4.5 min on 32 vCPUs (AMD EPYC).", "Our DFT code, r²SCAN single point with band energies (18 atoms, 50 k-points, bands at 4 k-points): 31 s on 4 vCPUs (AMD EPYC).", "Our DFT code, r²SCAN DFPT Γ-point phonons, permittivity and Born charges with their ground state (18 atoms, 32 k-points, further k-points of its own for the field's response): 83 s on 16 vCPUs (AMD EPYC).", "pydefect, finite-size charge corrections, 10 runs: 2 to 3 s each on 4 vCPUs (AMD EPYC), summing to 26 s.", "Its runs, timed or not, include those on the perfect crystal, and the semilocal search for the defect's structures."]}}